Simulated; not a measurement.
{"material": "amorphous Zr₀.₆Ge₀.₄O₂ on 4H-SiC", "family": "amorphous insulators on GaN and silicon carbide", "design": {"channel": "4H-SiC", "host": "Zr", "guest": "Ge", "share": 0.4, "nitrogen": 0}, "what": "one periodic stack of amorphous Zr₀.₆Ge₀.₄O₂ and 4H-SiC(0001), with two interfaces", "formula": "Zr20C120Ge13H24O78Si120", "method": "Quenched from the melt with the learned potential PET-MAD, and partly relaxed in r²SCAN with the channel's inner planes held. The barriers use this stack's line-up, HSE06 edges for the channel, and dielectric-dependent PBE0 edges for the vibrating glass. The channel is two mirrored halves, whose backs are capped with hydrogen and face each other across a gap.", "check_against_measurements": {"summary": "Barriers for holes were compared with 18 photoemission values from three groups, mostly of simple oxides on GaN. A change of insulator within one group's values was 0.63 eV off, against 1.03 eV for predicting no change, but among the metal oxides alone it was hardly better than predicting no change. Barriers for electrons failed the same check (1.6 eV off, no better than no change), and oxynitrides, the interface's own dipole and the other properties are unchecked.", "properties": {"barrier for holes": {"bar": "missed, with an error in a change of 0.63 eV, where 0.5 was allowed and predicting no change gives 1.03", "least_change_taken_as_resolved": "0.65 eV"}}, "failed": {"barrier for electrons": "an error in a change of 1.63 eV, against a bar of 0.50 and 1.60 for predicting no change"}}, "known_limit": "Against 12 measured cases on GaN and SiC, ten of this method's conduction edges were within about 0.8 eV, as often high as low. MgO's was about 3 eV too low, and that of an oxide of Al and Ti 1.5 eV too high. So a change in the barrier for electrons between insulators was no better than predicting none.", "caveats": ["By our own rule, a cell is partly crystallised if its cations' strongest Bragg peak is over half a perfect crystal's. Glassy ones have 0.15 to 0.4 of it, and some lie between.", "The hybrid's gaps of these glasses can miss those of real films by about 2 eV either way. Silica's is 9.9 eV against a measured 8.9 (Afanas'ev and Stesmans, 2000), and MgO's barriers on GaN are 2.3 eV for holes and 0.1 for electrons, against a measured 1.2 and 2.8 (Supardan and colleagues, 2019)."], "quench_ps": 13.8, "partly_crystallised": false, "strongest_bragg_peak_of_the_cations": 0.37, "barriers_ev": {"electrons": 0.515, "holes": 2.47}, "r2scan_gap_at_one_k_point_ev": 2.698, "largest_force_left_ev_angstrom": 0.093, "structure_from_learned_potential": {"lattice_angstrom": [[9.228, 5.328, 0.0], [-9.228, 5.328, 0.0], [0.0, 0.0, 45.654]], "sites_fractional": [["Si", 0.0011, 0.5064, 0.5994], ["Si", 0.1668, 0.8403, 0.6017], ["Si", 0.9996, 0.0037, 0.5986], ["Si", 0.1662, 0.3377, 0.5995], ["Si", 0.3365, 0.674, 0.5998], ["Si", 0.3283, 0.1679, 0.6023], ["Si", 0.4982, 0.5055, 0.5997], ["Si", 0.6678, 0.8414, 0.6013], ["Si", 0.4989, 0.005, 0.6006], ["Si", 0.6677, 0.3401, 0.6016], ["Si", 0.8325, 0.6721, 0.5998], ["Si", 0.8352, 0.1745, 0.6002], ["C", 0.1686, 0.6732, 0.5872], ["C", 0.3331, 0.005, 0.5869], ["C", 0.1664, 0.171, 0.5862], ["C", 0.3329, 0.5049, 0.586], ["C", 0.502, 0.8394, 0.5864], ["C", 0.4987, 0.3363, 0.5882], ["C", 0.6655, 0.6728, 0.5867], ["C", 0.833, 0.0061, 0.5866], ["C", 0.6674, 0.173, 0.5875], ["C", 0.8326, 0.5044, 0.5864], ["C", 0.9996, 0.8363, 0.5862], ["C", 0.0003, 0.3384, 0.5861], ["Si", 0.1672, 0.6683, 0.5455], ["Si", 0.3331, 0.0008, 0.5456], ["Si", 0.167, 0.1674, 0.5451], ["Si", 0.3333, 0.5009, 0.5449], ["Si", 0.5004, 0.8343, 0.5452], ["Si", 0.4996, 0.3333, 0.5459], ["Si", 0.6663, 0.6679, 0.5453], ["Si", 0.8329, 0.001, 0.5452], ["Si", 0.6667, 0.168, 0.5456], ["Si", 0.8328, 0.5004, 0.5452], ["Si", 0.0002, 0.8336, 0.5451], ["Si", 0.9999, 0.3338, 0.5449], ["C", 0.1667, 0.5, 0.5314], ["C", 0.3333, 0.8333, 0.5314], ["C", 0.1667, 1.0, 0.5314], ["C", 0.3333, 0.3333, 0.5314], ["C", 0.5, 0.6667, 0.5314], ["C", 0.5, 0.1667, 0.5314], ["C", 0.6667, 0.5, 0.5314], ["C", 0.8333, 0.8333, 0.5314], ["C", 0.6667, 1.0, 0.5314], ["C", 0.8333, 0.3333, 0.5314], ["C", 0.0, 0.6667, 0.5314], ["C", 0.0, 0.1667, 0.5314], ["Si", 0.1667, 0.5, 0.49], ["Si", 0.3333, 0.8333, 0.49], ["Si", 0.1667, 1.0, 0.49], ["Si", 0.3333, 0.3333, 0.49], ["Si", 0.5, 0.6667, 0.49], ["Si", 0.5, 0.1667, 0.49], ["Si", 0.6667, 0.5, 0.49], ["Si", 0.8333, 0.8333, 0.49], ["Si", 0.6667, 1.0, 0.49], ["Si", 0.8333, 0.3333, 0.49], ["Si", 0.0, 0.6667, 0.49], ["Si", 0.0, 0.1667, 0.49], ["C", 0.1667, 0.6667, 0.4761], ["C", 0.3333, 0.0, 0.4761], ["C", 0.1667, 0.1667, 0.4761], ["C", 0.3333, 0.5, 0.4761], ["C", 0.5, 0.8333, 0.4761], ["C", 0.5, 0.3333, 0.4761], ["C", 0.6667, 0.6667, 0.4761], ["C", 0.8333, 0.0, 0.4761], ["C", 0.6667, 0.1667, 0.4761], ["C", 0.8333, 0.5, 0.4761], ["C", 0.0, 0.8333, 0.4761], ["C", 0.0, 0.3333, 0.4761], ["Si", 0.1667, 0.6667, 0.4348], ["Si", 0.3333, 0.0, 0.4348], ["Si", 0.1667, 0.1667, 0.4348], ["Si", 0.3333, 0.5, 0.4348], ["Si", 0.5, 0.8333, 0.4348], ["Si", 0.5, 0.3333, 0.4348], ["Si", 0.6667, 0.6667, 0.4348], ["Si", 0.8333, 0.0, 0.4348], ["Si", 0.6667, 0.1667, 0.4348], ["Si", 0.8333, 0.5, 0.4348], ["Si", 0.0, 0.8333, 0.4348], ["Si", 0.0, 0.3333, 0.4348], ["C", 1.0, 0.5, 0.4211], ["C", 0.1667, 0.8333, 0.4211], ["C", 0.0, 0.0, 0.4211], ["C", 0.1667, 0.3333, 0.4211], ["C", 0.3333, 0.6667, 0.4211], ["C", 0.3333, 0.1667, 0.4211], ["C", 0.5, 0.5, 0.4211], ["C", 0.6667, 0.8333, 0.4211], ["C", 0.5, 1.0, 0.4211], ["C", 0.6667, 0.3333, 0.4211], ["C", 0.8333, 0.6667, 0.4211], ["C", 0.8333, 0.1667, 0.4211], ["Si", 1.0, 0.5, 0.3797], ["Si", 0.1667, 0.8333, 0.3797], ["Si", 0.0, 0.0, 0.3797], ["Si", 0.1667, 0.3333, 0.3797], ["Si", 0.3333, 0.6667, 0.3797], ["Si", 0.3333, 0.1667, 0.3797], ["Si", 0.5, 0.5, 0.3797], ["Si", 0.6667, 0.8333, 0.3797], ["Si", 0.5, 1.0, 0.3797], ["Si", 0.6667, 0.3333, 0.3797], ["Si", 0.8333, 0.6667, 0.3797], ["Si", 0.8333, 0.1667, 0.3797], ["C", 0.1667, 0.6667, 0.3658], ["C", 0.3333, 0.0, 0.3658], ["C", 0.1667, 0.1667, 0.3658], ["C", 0.3333, 0.5, 0.3658], ["C", 0.5, 0.8333, 0.3658], ["C", 0.5, 0.3333, 0.3658], ["C", 0.6667, 0.6667, 0.3658], ["C", 0.8333, 0.0, 0.3658], ["C", 0.6667, 0.1667, 0.3658], ["C", 0.8333, 0.5, 0.3658], ["C", 0.0, 0.8333, 0.3658], ["C", 0.0, 0.3333, 0.3658], ["H", 0.1667, 0.6667, 0.3424], ["H", 0.3333, 0.0, 0.3424], ["H", 0.1667, 0.1667, 0.3424], ["H", 0.3333, 0.5, 0.3424], ["H", 0.5, 0.8333, 0.3424], ["H", 0.5, 0.3333, 0.3424], ["H", 0.6667, 0.6667, 0.3424], ["H", 0.8333, 0.0, 0.3424], ["H", 0.6667, 0.1667, 0.3424], ["H", 0.8333, 0.5, 0.3424], ["H", 0.0, 0.8333, 0.3424], ["H", 0.0, 0.3333, 0.3424], ["Si", 0.9991, 0.4998, 0.0009], ["Si", 0.1602, 0.8276, 0.9993], ["Si", 0.9994, 0.9984, 0.9989], ["Si", 0.1639, 0.3323, 0.999], ["Si", 0.3318, 0.664, 0.0002], ["Si", 0.333, 0.1652, 0.0001], ["Si", 0.4998, 0.4992, 0.0002], ["Si", 0.6637, 0.8374, 0.9986], ["Si", 0.4999, 0.9998, 0.0008], ["Si", 0.6632, 0.3315, 0.0021], ["Si", 0.8279, 0.6603, 0.9999], ["Si", 0.833, 0.1656, 0.0008], ["C", 0.1654, 0.6661, 0.0141], ["C", 0.3295, 0.9958, 0.0131], ["C", 0.1655, 0.1657, 0.0129], ["C", 0.3319, 0.497, 0.0135], ["C", 0.4976, 0.8327, 0.0139], ["C", 0.4973, 0.3318, 0.0148], ["C", 0.6658, 0.669, 0.0128], ["C", 0.8335, 0.9985, 0.0137], ["C", 0.6657, 0.1661, 0.0145], ["C", 0.8314, 0.4978, 0.0145], ["C", 0.9953, 0.8298, 0.013], ["C", 0.9995, 0.3336, 0.014], ["Si", 0.1667, 0.667, 0.0552], ["Si", 0.3323, 0.9987, 0.0549], ["Si", 0.1665, 0.1668, 0.0547], ["Si", 0.3329, 0.4991, 0.0549], ["Si", 0.4997, 0.8332, 0.0551], ["Si", 0.4991, 0.333, 0.0556], ["Si", 0.6668, 0.6677, 0.0547], ["Si", 0.8335, 0.9993, 0.0549], ["Si", 0.6666, 0.1666, 0.0555], ["Si", 0.8331, 0.4997, 0.0556], ["Si", 0.9988, 0.8328, 0.0548], ["Si", 0.0001, 0.3335, 0.0552], ["C", 0.1667, 0.5, 0.0688], ["C", 0.3333, 0.8333, 0.0688], ["C", 0.1667, 1.0, 0.0688], ["C", 0.3333, 0.3333, 0.0688], ["C", 0.5, 0.6667, 0.0688], ["C", 0.5, 0.1667, 0.0688], ["C", 0.6667, 0.5, 0.0688], ["C", 0.8333, 0.8333, 0.0688], ["C", 0.6667, 1.0, 0.0688], ["C", 0.8333, 0.3333, 0.0688], ["C", 0.0, 0.6667, 0.0688], ["C", 0.0, 0.1667, 0.0688], ["Si", 0.1667, 0.5, 0.1103], ["Si", 0.3333, 0.8333, 0.1103], ["Si", 0.1667, 1.0, 0.1103], ["Si", 0.3333, 0.3333, 0.1103], ["Si", 0.5, 0.6667, 0.1103], ["Si", 0.5, 0.1667, 0.1103], ["Si", 0.6667, 0.5, 0.1103], ["Si", 0.8333, 0.8333, 0.1103], ["Si", 0.6667, 1.0, 0.1103], ["Si", 0.8333, 0.3333, 0.1103], ["Si", 0.0, 0.6667, 0.1103], ["Si", 0.0, 0.1667, 0.1103], ["C", 0.1667, 0.6667, 0.1241], ["C", 0.3333, 0.0, 0.1241], ["C", 0.1667, 0.1667, 0.1241], ["C", 0.3333, 0.5, 0.1241], ["C", 0.5, 0.8333, 0.1241], ["C", 0.5, 0.3333, 0.1241], ["C", 0.6667, 0.6667, 0.1241], ["C", 0.8333, 0.0, 0.1241], ["C", 0.6667, 0.1667, 0.1241], ["C", 0.8333, 0.5, 0.1241], ["C", 0.0, 0.8333, 0.1241], ["C", 0.0, 0.3333, 0.1241], ["Si", 0.1667, 0.6667, 0.1655], ["Si", 0.3333, 0.0, 0.1655], ["Si", 0.1667, 0.1667, 0.1655], ["Si", 0.3333, 0.5, 0.1655], ["Si", 0.5, 0.8333, 0.1655], ["Si", 0.5, 0.3333, 0.1655], ["Si", 0.6667, 0.6667, 0.1655], ["Si", 0.8333, 0.0, 0.1655], ["Si", 0.6667, 0.1667, 0.1655], ["Si", 0.8333, 0.5, 0.1655], ["Si", 0.0, 0.8333, 0.1655], ["Si", 0.0, 0.3333, 0.1655], ["C", 1.0, 0.5, 0.1791], ["C", 0.1667, 0.8333, 0.1791], ["C", 0.0, 0.0, 0.1791], ["C", 0.1667, 0.3333, 0.1791], ["C", 0.3333, 0.6667, 0.1791], ["C", 0.3333, 0.1667, 0.1791], ["C", 0.5, 0.5, 0.1791], ["C", 0.6667, 0.8333, 0.1791], ["C", 0.5, 1.0, 0.1791], ["C", 0.6667, 0.3333, 0.1791], ["C", 0.8333, 0.6667, 0.1791], ["C", 0.8333, 0.1667, 0.1791], ["Si", 1.0, 0.5, 0.2206], ["Si", 0.1667, 0.8333, 0.2206], ["Si", 0.0, 0.0, 0.2206], ["Si", 0.1667, 0.3333, 0.2206], ["Si", 0.3333, 0.6667, 0.2206], ["Si", 0.3333, 0.1667, 0.2206], ["Si", 0.5, 0.5, 0.2206], ["Si", 0.6667, 0.8333, 0.2206], ["Si", 0.5, 1.0, 0.2206], ["Si", 0.6667, 0.3333, 0.2206], ["Si", 0.8333, 0.6667, 0.2206], ["Si", 0.8333, 0.1667, 0.2206], ["C", 0.1667, 0.6667, 0.2344], ["C", 0.3333, 0.0, 0.2344], ["C", 0.1667, 0.1667, 0.2344], ["C", 0.3333, 0.5, 0.2344], ["C", 0.5, 0.8333, 0.2344], ["C", 0.5, 0.3333, 0.2344], ["C", 0.6667, 0.6667, 0.2344], ["C", 0.8333, 0.0, 0.2344], ["C", 0.6667, 0.1667, 0.2344], ["C", 0.8333, 0.5, 0.2344], ["C", 0.0, 0.8333, 0.2344], ["C", 0.0, 0.3333, 0.2344], ["H", 0.1667, 0.6667, 0.2579], ["H", 0.3333, 0.0, 0.2579], ["H", 0.1667, 0.1667, 0.2579], ["H", 0.3333, 0.5, 0.2579], ["H", 0.5, 0.8333, 0.2579], ["H", 0.5, 0.3333, 0.2579], ["H", 0.6667, 0.6667, 0.2579], ["H", 0.8333, 0.0, 0.2579], ["H", 0.6667, 0.1667, 0.2579], ["H", 0.8333, 0.5, 0.2579], ["H", 0.0, 0.8333, 0.2579], ["H", 0.0, 0.3333, 0.2579], ["O", 0.7261, 0.688, 0.6961], ["O", 0.8337, 0.1561, 0.9657], ["Ge", 0.1675, 0.7217, 0.696], ["O", 0.1004, 0.1033, 0.907], ["Zr", 0.8357, 0.6277, 0.8814], ["O", 0.5274, 0.6064, 0.8582], ["Zr", 0.5229, 0.6117, 0.7242], ["O", 0.0145, 0.007, 0.9627], ["O", 0.7903, 0.0191, 0.9162], ["Ge", 0.629, 0.2528, 0.855], ["Ge", 0.3718, 0.2953, 0.7795], ["Zr", 0.3141, 0.5016, 0.6624], ["O", 0.1825, 0.6667, 0.7951], ["O", 0.6614, 0.5922, 0.9108], ["O", 0.8366, 0.4818, 0.9184], ["O", 0.2125, 0.3571, 0.699], ["O", 0.6779, 0.9892, 0.6882], ["Ge", 0.4954, 0.7324, 0.8414], ["O", 0.6909, 0.5641, 0.748], ["O", 0.3411, 0.1564, 0.9644], ["O", 0.1318, 0.8131, 0.9633], ["O", 0.3278, 0.2629, 0.8633], ["O", 0.4163, 0.1645, 0.7706], ["O", 0.5066, 0.4291, 0.8007], ["Zr", 0.3651, 0.8982, 0.8859], ["O", 0.3319, 0.6034, 0.7396], ["O", 0.9948, 0.0249, 0.6882], ["O", 0.8047, 0.4914, 0.6892], ["O", 0.9942, 0.0021, 0.6344], ["O", 0.9859, 0.057, 0.8327], ["O", 0.6509, 0.4259, 0.8636], ["O", 0.162, 0.853, 0.6369], ["O", 0.4614, 0.942, 0.7853], ["O", 0.6805, 0.3555, 0.6385], ["Ge", 0.6327, 0.969, 0.9371], ["O", 0.3239, 0.4785, 0.9072], ["O", 0.9269, 0.3002, 0.6979], ["Ge", 0.3264, 0.2858, 0.7091], ["O", 0.6057, 0.2159, 0.8173], ["O", 0.4995, 0.9998, 0.636], ["O", 0.4895, 0.8649, 0.9134], ["O", 0.3431, 0.8615, 0.6949], ["O", 0.1499, 0.6576, 0.9176], ["O", 0.8439, 0.1878, 0.6371], ["Zr", 0.0223, 0.5463, 0.8221], ["O", 0.3532, 0.6797, 0.636], ["Zr", 0.4637, 0.4424, 0.8858], ["Zr", 0.8631, 0.3682, 0.664], ["O", 0.9957, 0.5018, 0.6351], ["O", 0.3255, 0.6502, 0.9651], ["Zr", 0.9768, 0.1462, 0.9344], ["O", 0.9852, 0.6054, 0.8603], ["O", 0.1819, 0.9294, 0.881], ["O", 0.4713, 0.6755, 0.6869], ["O", 0.0077, 0.3566, 0.8238], ["O", 0.8189, 0.6272, 0.9637], ["O", 0.5142, 0.5013, 0.9648], ["Ge", 0.0019, 0.6421, 0.9398], ["O", 0.8157, 0.665, 0.6354], ["O", 0.2822, 0.1159, 0.7004], ["Zr", 0.0972, 0.4365, 0.7235], ["O", 0.3565, 0.0241, 0.9221], ["O", 0.5168, 0.0189, 0.9647], ["Zr", 0.7035, 0.572, 0.791], ["O", 0.3796, 0.3724, 0.7443], ["Zr", 0.6695, 0.5331, 0.6635], ["Ge", 0.4975, 0.171, 0.9419], ["Zr", 0.1478, 0.0003, 0.6648], ["Ge", 0.8194, 0.3108, 0.9076], ["Zr", 0.2043, 0.5145, 0.9335], ["O", 0.359, 0.7595, 0.8547], ["O", 0.3043, 0.1557, 0.6376], ["Zr", 0.0198, 0.2231, 0.7965], ["O", 0.0535, 0.7963, 0.6903], ["O", 0.0615, 0.3487, 0.7617], ["Ge", 0.8192, 0.8958, 0.8346], ["O", 0.8541, 0.7883, 0.8573], ["O", 0.6532, 0.8523, 0.9634], ["O", 0.0066, 0.51, 0.9648], ["O", 0.7944, 0.2806, 0.8699], ["O", 0.7818, 0.7938, 0.8], ["O", 0.4929, 0.5089, 0.6362], ["O", 0.8508, 0.5286, 0.8012], ["Zr", 0.3676, 0.7337, 0.776], ["O", 0.6633, 0.9028, 0.8418], ["O", 0.8485, 0.0552, 0.7768], ["Zr", 0.848, 0.0272, 0.6648], ["Zr", 0.497, 0.8676, 0.6673], ["O", 0.6192, 0.7889, 0.7506], ["Ge", 0.4426, 0.0783, 0.8011], ["Zr", 0.1834, 0.0726, 0.8523], ["O", 0.2876, 0.0227, 0.8228], ["Zr", 0.8798, 0.6776, 0.7199], ["O", 0.0593, 0.6198, 0.7277], ["O", 0.1653, 0.5652, 0.6819], ["O", 0.4936, 0.0903, 0.8694], ["O", 0.6484, 0.332, 0.9659], ["O", 0.4589, 0.6723, 0.805], ["O", 0.4783, 0.4313, 0.6914], ["Ge", 0.7967, 0.8861, 0.7642], ["O", 0.99, 0.3333, 0.9162], ["O", 0.6569, 0.1685, 0.9237], ["O", 0.6761, 0.861, 0.6376], ["O", 0.1483, 0.3306, 0.9631], ["Ge", 0.646, 0.4898, 0.9427], ["O", 0.1731, 0.3505, 0.6352], ["O", 0.2101, 0.2303, 0.7978], ["Zr", 0.1457, 0.9669, 0.9265], ["O", 0.969, 0.7616, 0.917], ["O", 0.915, 0.8432, 0.7466], ["O", 0.518, 0.3269, 0.921]]}, "structure_after_r2scan": {"lattice_angstrom": [[9.228, 5.328, 0.0], [-9.228, 5.328, 0.0], [0.0, 0.0, 45.654]], "sites_fractional": [["Si", 0.0011, 0.5041, 0.5987], ["Si", 0.1659, 0.8365, 0.6011], ["Si", 0.9989, 0.0024, 0.5991], ["Si", 0.1655, 0.3349, 0.599], ["Si", 0.3366, 0.6705, 0.5999], ["Si", 0.3272, 0.1645, 0.6022], ["Si", 0.499, 0.5029, 0.5993], ["Si", 0.6688, 0.8405, 0.6016], ["Si", 0.498, 0.0012, 0.6011], ["Si", 0.668, 0.337, 0.601], ["Si", 0.8323, 0.6697, 0.5997], ["Si", 0.8342, 0.1715, 0.5996], ["C", 0.1691, 0.6708, 0.5871], ["C", 0.3329, 0.0022, 0.587], ["C", 0.1658, 0.1686, 0.5861], ["C", 0.3332, 0.5023, 0.586], ["C", 0.5016, 0.8368, 0.5867], ["C", 0.4985, 0.3335, 0.5882], ["C", 0.6659, 0.6713, 0.5869], ["C", 0.8332, 0.0042, 0.5865], ["C", 0.6659, 0.1695, 0.5874], ["C", 0.8328, 0.5028, 0.5861], ["C", 0.9991, 0.8351, 0.5864], ["C", 0.9998, 0.3362, 0.5858], ["Si", 0.1675, 0.6679, 0.5453], ["Si", 0.3332, 0.0004, 0.5457], ["Si", 0.1667, 0.1668, 0.5451], ["Si", 0.3334, 0.5005, 0.5449], ["Si", 0.5004, 0.8338, 0.5454], ["Si", 0.4995, 0.3326, 0.5458], ["Si", 0.6664, 0.6679, 0.5453], ["Si", 0.833, 0.0005, 0.5451], ["Si", 0.6662, 0.1671, 0.5455], ["Si", 0.8329, 0.5003, 0.545], ["Si", 0.9999, 0.8334, 0.5452], ["Si", 0.9998, 0.3334, 0.5448], ["C", 0.1667, 0.5, 0.5314], ["C", 0.3333, 0.8333, 0.5314], ["C", 0.1667, 1.0, 0.5314], ["C", 0.3333, 0.3333, 0.5314], ["C", 0.5, 0.6667, 0.5314], ["C", 0.5, 0.1667, 0.5314], ["C", 0.6667, 0.5, 0.5314], ["C", 0.8333, 0.8333, 0.5314], ["C", 0.6667, 1.0, 0.5314], ["C", 0.8333, 0.3333, 0.5314], ["C", 0.0, 0.6667, 0.5314], ["C", 0.0, 0.1667, 0.5314], ["Si", 0.1667, 0.5, 0.49], ["Si", 0.3333, 0.8333, 0.49], ["Si", 0.1667, 1.0, 0.49], ["Si", 0.3333, 0.3333, 0.49], ["Si", 0.5, 0.6667, 0.49], ["Si", 0.5, 0.1667, 0.49], ["Si", 0.6667, 0.5, 0.49], ["Si", 0.8333, 0.8333, 0.49], ["Si", 0.6667, 1.0, 0.49], ["Si", 0.8333, 0.3333, 0.49], ["Si", 0.0, 0.6667, 0.49], ["Si", 0.0, 0.1667, 0.49], ["C", 0.1667, 0.6667, 0.4761], ["C", 0.3333, 0.0, 0.4761], ["C", 0.1667, 0.1667, 0.4761], ["C", 0.3333, 0.5, 0.4761], ["C", 0.5, 0.8333, 0.4761], ["C", 0.5, 0.3333, 0.4761], ["C", 0.6667, 0.6667, 0.4761], ["C", 0.8333, 0.0, 0.4761], ["C", 0.6667, 0.1667, 0.4761], ["C", 0.8333, 0.5, 0.4761], ["C", 0.0, 0.8333, 0.4761], ["C", 0.0, 0.3333, 0.4761], ["Si", 0.1667, 0.6667, 0.4348], ["Si", 0.3333, 0.0, 0.4348], ["Si", 0.1667, 0.1667, 0.4348], ["Si", 0.3333, 0.5, 0.4348], ["Si", 0.5, 0.8333, 0.4348], ["Si", 0.5, 0.3333, 0.4348], ["Si", 0.6667, 0.6667, 0.4348], ["Si", 0.8333, 0.0, 0.4348], ["Si", 0.6667, 0.1667, 0.4348], ["Si", 0.8333, 0.5, 0.4348], ["Si", 0.0, 0.8333, 0.4348], ["Si", 0.0, 0.3333, 0.4348], ["C", 1.0, 0.5, 0.4211], ["C", 0.1667, 0.8333, 0.4211], ["C", 0.0, 0.0, 0.4211], ["C", 0.1667, 0.3333, 0.4211], ["C", 0.3333, 0.6667, 0.4211], ["C", 0.3333, 0.1667, 0.4211], ["C", 0.5, 0.5, 0.4211], ["C", 0.6667, 0.8333, 0.4211], ["C", 0.5, 1.0, 0.4211], ["C", 0.6667, 0.3333, 0.4211], ["C", 0.8333, 0.6667, 0.4211], ["C", 0.8333, 0.1667, 0.4211], ["Si", 1.0, 0.5, 0.3797], ["Si", 0.1667, 0.8333, 0.3797], ["Si", 0.0, 0.0, 0.3797], ["Si", 0.1667, 0.3333, 0.3797], ["Si", 0.3333, 0.6667, 0.3797], ["Si", 0.3333, 0.1667, 0.3797], ["Si", 0.5, 0.5, 0.3797], ["Si", 0.6667, 0.8333, 0.3797], ["Si", 0.5, 1.0, 0.3797], ["Si", 0.6667, 0.3333, 0.3797], ["Si", 0.8333, 0.6667, 0.3797], ["Si", 0.8333, 0.1667, 0.3797], ["C", 0.1667, 0.6667, 0.3658], ["C", 0.3333, 0.0, 0.3658], ["C", 0.1667, 0.1667, 0.3658], ["C", 0.3333, 0.5, 0.3658], ["C", 0.5, 0.8333, 0.3658], ["C", 0.5, 0.3333, 0.3658], ["C", 0.6667, 0.6667, 0.3658], ["C", 0.8333, 0.0, 0.3658], ["C", 0.6667, 0.1667, 0.3658], ["C", 0.8333, 0.5, 0.3658], ["C", 0.0, 0.8333, 0.3658], ["C", 0.0, 0.3333, 0.3658], ["H", 0.1667, 0.6667, 0.3424], ["H", 0.3333, 0.0, 0.3424], ["H", 0.1667, 0.1667, 0.3424], ["H", 0.3333, 0.5, 0.3424], ["H", 0.5, 0.8333, 0.3424], ["H", 0.5, 0.3333, 0.3424], ["H", 0.6667, 0.6667, 0.3424], ["H", 0.8333, 0.0, 0.3424], ["H", 0.6667, 0.1667, 0.3424], ["H", 0.8333, 0.5, 0.3424], ["H", 0.0, 0.8333, 0.3424], ["H", 0.0, 0.3333, 0.3424], ["Si", 0.0013, 0.4981, 0.0008], ["Si", 0.1623, 0.8256, 0.9996], ["Si", 0.0018, 0.9965, 0.9991], ["Si", 0.1659, 0.3305, 0.9992], ["Si", 0.334, 0.6628, 0.0001], ["Si", 0.3345, 0.1629, 0.9998], ["Si", 0.5007, 0.4976, 0.0002], ["Si", 0.6659, 0.8351, 0.9989], ["Si", 0.5019, 0.9987, 0.001], ["Si", 0.6654, 0.3301, 0.0022], ["Si", 0.8289, 0.6582, 0.9996], ["Si", 0.8342, 0.1628, 0.0003], ["C", 0.1673, 0.6643, 0.014], ["C", 0.3311, 0.9944, 0.0131], ["C", 0.1676, 0.1643, 0.0128], ["C", 0.3332, 0.4957, 0.0135], ["C", 0.4993, 0.8315, 0.0137], ["C", 0.4988, 0.3303, 0.0145], ["C", 0.6668, 0.6668, 0.0128], ["C", 0.8355, 0.997, 0.0136], ["C", 0.6681, 0.165, 0.0144], ["C", 0.8336, 0.4965, 0.0143], ["C", 0.9968, 0.8278, 0.0128], ["C", 0.0004, 0.3314, 0.0135], ["Si", 0.167, 0.6666, 0.0552], ["Si", 0.3326, 0.9984, 0.0549], ["Si", 0.1669, 0.1666, 0.0547], ["Si", 0.3332, 0.4988, 0.0549], ["Si", 0.4997, 0.833, 0.055], ["Si", 0.4991, 0.3326, 0.0554], ["Si", 0.667, 0.6674, 0.0547], ["Si", 0.8339, 0.9991, 0.0549], ["Si", 0.6672, 0.1665, 0.0555], ["Si", 0.8335, 0.4994, 0.0555], ["Si", 0.9988, 0.8322, 0.0547], ["Si", 0.0001, 0.333, 0.055], ["C", 0.1667, 0.5, 0.0688], ["C", 0.3333, 0.8333, 0.0688], ["C", 0.1667, 1.0, 0.0688], ["C", 0.3333, 0.3333, 0.0688], ["C", 0.5, 0.6667, 0.0688], ["C", 0.5, 0.1667, 0.0688], ["C", 0.6667, 0.5, 0.0688], ["C", 0.8333, 0.8333, 0.0688], ["C", 0.6667, 1.0, 0.0688], ["C", 0.8333, 0.3333, 0.0688], ["C", 0.0, 0.6667, 0.0688], ["C", 0.0, 0.1667, 0.0688], ["Si", 0.1667, 0.5, 0.1103], ["Si", 0.3333, 0.8333, 0.1103], ["Si", 0.1667, 1.0, 0.1103], ["Si", 0.3333, 0.3333, 0.1103], ["Si", 0.5, 0.6667, 0.1103], ["Si", 0.5, 0.1667, 0.1103], ["Si", 0.6667, 0.5, 0.1103], ["Si", 0.8333, 0.8333, 0.1103], ["Si", 0.6667, 1.0, 0.1103], ["Si", 0.8333, 0.3333, 0.1103], ["Si", 0.0, 0.6667, 0.1103], ["Si", 0.0, 0.1667, 0.1103], ["C", 0.1667, 0.6667, 0.1241], ["C", 0.3333, 0.0, 0.1241], ["C", 0.1667, 0.1667, 0.1241], ["C", 0.3333, 0.5, 0.1241], ["C", 0.5, 0.8333, 0.1241], ["C", 0.5, 0.3333, 0.1241], ["C", 0.6667, 0.6667, 0.1241], ["C", 0.8333, 0.0, 0.1241], ["C", 0.6667, 0.1667, 0.1241], ["C", 0.8333, 0.5, 0.1241], ["C", 0.0, 0.8333, 0.1241], ["C", 0.0, 0.3333, 0.1241], ["Si", 0.1667, 0.6667, 0.1655], ["Si", 0.3333, 0.0, 0.1655], ["Si", 0.1667, 0.1667, 0.1655], ["Si", 0.3333, 0.5, 0.1655], ["Si", 0.5, 0.8333, 0.1655], ["Si", 0.5, 0.3333, 0.1655], ["Si", 0.6667, 0.6667, 0.1655], ["Si", 0.8333, 0.0, 0.1655], ["Si", 0.6667, 0.1667, 0.1655], ["Si", 0.8333, 0.5, 0.1655], ["Si", 0.0, 0.8333, 0.1655], ["Si", 0.0, 0.3333, 0.1655], ["C", 1.0, 0.5, 0.1791], ["C", 0.1667, 0.8333, 0.1791], ["C", 0.0, 0.0, 0.1791], ["C", 0.1667, 0.3333, 0.1791], ["C", 0.3333, 0.6667, 0.1791], ["C", 0.3333, 0.1667, 0.1791], ["C", 0.5, 0.5, 0.1791], ["C", 0.6667, 0.8333, 0.1791], ["C", 0.5, 1.0, 0.1791], ["C", 0.6667, 0.3333, 0.1791], ["C", 0.8333, 0.6667, 0.1791], ["C", 0.8333, 0.1667, 0.1791], ["Si", 1.0, 0.5, 0.2206], ["Si", 0.1667, 0.8333, 0.2206], ["Si", 0.0, 0.0, 0.2206], ["Si", 0.1667, 0.3333, 0.2206], ["Si", 0.3333, 0.6667, 0.2206], ["Si", 0.3333, 0.1667, 0.2206], ["Si", 0.5, 0.5, 0.2206], ["Si", 0.6667, 0.8333, 0.2206], ["Si", 0.5, 1.0, 0.2206], ["Si", 0.6667, 0.3333, 0.2206], ["Si", 0.8333, 0.6667, 0.2206], ["Si", 0.8333, 0.1667, 0.2206], ["C", 0.1667, 0.6667, 0.2344], ["C", 0.3333, 0.0, 0.2344], ["C", 0.1667, 0.1667, 0.2344], ["C", 0.3333, 0.5, 0.2344], ["C", 0.5, 0.8333, 0.2344], ["C", 0.5, 0.3333, 0.2344], ["C", 0.6667, 0.6667, 0.2344], ["C", 0.8333, 0.0, 0.2344], ["C", 0.6667, 0.1667, 0.2344], ["C", 0.8333, 0.5, 0.2344], ["C", 0.0, 0.8333, 0.2344], ["C", 0.0, 0.3333, 0.2344], ["H", 0.1667, 0.6667, 0.2579], ["H", 0.3333, 0.0, 0.2579], ["H", 0.1667, 0.1667, 0.2579], ["H", 0.3333, 0.5, 0.2579], ["H", 0.5, 0.8333, 0.2579], ["H", 0.5, 0.3333, 0.2579], ["H", 0.6667, 0.6667, 0.2579], ["H", 0.8333, 0.0, 0.2579], ["H", 0.6667, 0.1667, 0.2579], ["H", 0.8333, 0.5, 0.2579], ["H", 0.0, 0.8333, 0.2579], ["H", 0.0, 0.3333, 0.2579], ["O", 0.7232, 0.6673, 0.6976], ["O", 0.8338, 0.1493, 0.9649], ["Ge", 0.166, 0.7027, 0.6959], ["O", 0.1072, 0.0944, 0.9067], ["Zr", 0.8424, 0.6173, 0.8815], ["O", 0.5469, 0.5924, 0.857], ["Zr", 0.5202, 0.5911, 0.724], ["O", 0.0194, 0.0034, 0.9627], ["O", 0.8016, 0.018, 0.916], ["Ge", 0.634, 0.2357, 0.8552], ["Ge", 0.3718, 0.2694, 0.7772], ["Zr", 0.3171, 0.4904, 0.6616], ["O", 0.1855, 0.6461, 0.7957], ["O", 0.6688, 0.5831, 0.9104], ["O", 0.8516, 0.4775, 0.9175], ["O", 0.2166, 0.3408, 0.6984], ["O", 0.6797, 0.9753, 0.6895], ["Ge", 0.5054, 0.7165, 0.8421], ["O", 0.6981, 0.5494, 0.7505], ["O", 0.3431, 0.1508, 0.9639], ["O", 0.1371, 0.8081, 0.9632], ["O", 0.3317, 0.248, 0.8634], ["O", 0.4171, 0.1376, 0.7702], ["O", 0.4984, 0.3998, 0.8001], ["Zr", 0.3718, 0.8826, 0.8876], ["O", 0.327, 0.5761, 0.7402], ["O", 0.9981, 0.0133, 0.6893], ["O", 0.8056, 0.4767, 0.6891], ["O", 0.9942, 0.0025, 0.635], ["O", 0.9945, 0.0423, 0.8315], ["O", 0.6561, 0.41, 0.8634], ["O", 0.1583, 0.8423, 0.6365], ["O", 0.4612, 0.9193, 0.7874], ["O", 0.6838, 0.3514, 0.6379], ["Ge", 0.6483, 0.9752, 0.9385], ["O", 0.3339, 0.4728, 0.9063], ["O", 0.9315, 0.2672, 0.6928], ["Ge", 0.3307, 0.2679, 0.707], ["O", 0.6084, 0.1988, 0.8173], ["O", 0.4977, 0.9921, 0.6366], ["O", 0.504, 0.8658, 0.9149], ["O", 0.3428, 0.8384, 0.6945], ["O", 0.1647, 0.6561, 0.9173], ["O", 0.8409, 0.1843, 0.6362], ["Zr", 0.0244, 0.5247, 0.8226], ["O", 0.3542, 0.6704, 0.6362], ["Zr", 0.469, 0.4271, 0.8855], ["Zr", 0.8683, 0.3626, 0.6625], ["O", 0.9967, 0.4999, 0.6344], ["O", 0.3306, 0.6483, 0.965], ["Zr", 0.9875, 0.1426, 0.9343], ["O", 0.9875, 0.5884, 0.8604], ["O", 0.1894, 0.9158, 0.8823], ["O", 0.4708, 0.6605, 0.6874], ["O", 0.016, 0.338, 0.8232], ["O", 0.8179, 0.6234, 0.9634], ["O", 0.5124, 0.4973, 0.9645], ["Ge", 0.0134, 0.6372, 0.9391], ["O", 0.8157, 0.6604, 0.6355], ["O", 0.2879, 0.0981, 0.6989], ["Zr", 0.0928, 0.4113, 0.7219], ["O", 0.3655, 0.0219, 0.9217], ["O", 0.5229, 0.0201, 0.9648], ["Zr", 0.7001, 0.5428, 0.7933], ["O", 0.3914, 0.3521, 0.7422], ["Zr", 0.672, 0.5228, 0.6629], ["Ge", 0.505, 0.1677, 0.9422], ["Zr", 0.1447, 0.9867, 0.664], ["Ge", 0.8307, 0.3057, 0.9072], ["Zr", 0.2172, 0.5105, 0.9335], ["O", 0.372, 0.7431, 0.857], ["O", 0.301, 0.1483, 0.6375], ["Zr", 0.0152, 0.2014, 0.7949], ["O", 0.0544, 0.7805, 0.6909], ["O", 0.0357, 0.3174, 0.7592], ["Ge", 0.8288, 0.8804, 0.8338], ["O", 0.8756, 0.7838, 0.8571], ["O", 0.6596, 0.8501, 0.9636], ["O", 0.0117, 0.5063, 0.9645], ["O", 0.8024, 0.2681, 0.8696], ["O", 0.7852, 0.7684, 0.8003], ["O", 0.4959, 0.5036, 0.6359], ["O", 0.8518, 0.5016, 0.8015], ["Zr", 0.3703, 0.7122, 0.7765], ["O", 0.6727, 0.8861, 0.8413], ["O", 0.8375, 0.0255, 0.7791], ["Zr", 0.8602, 0.0407, 0.6676], ["Zr", 0.5038, 0.8581, 0.6667], ["O", 0.6129, 0.7645, 0.7516], ["Ge", 0.4437, 0.0585, 0.802], ["Zr", 0.1842, 0.0546, 0.854], ["O", 0.2889, 0.0112, 0.8234], ["Zr", 0.8801, 0.6602, 0.7205], ["O", 0.0567, 0.5957, 0.7272], ["O", 0.1578, 0.5434, 0.6812], ["O", 0.4992, 0.0718, 0.869], ["O", 0.6515, 0.3299, 0.9657], ["O", 0.4612, 0.6526, 0.806], ["O", 0.4783, 0.4166, 0.6895], ["Ge", 0.7912, 0.8598, 0.7649], ["O", 0.0026, 0.3298, 0.9154], ["O", 0.6665, 0.167, 0.9235], ["O", 0.6785, 0.8628, 0.6378], ["O", 0.1537, 0.3275, 0.9629], ["Ge", 0.6477, 0.4877, 0.9436], ["O", 0.1712, 0.345, 0.6348], ["O", 0.202, 0.2078, 0.7911], ["Zr", 0.1552, 0.9616, 0.9276], ["O", 0.9775, 0.7544, 0.9168], ["O", 0.9141, 0.831, 0.7456], ["O", 0.5235, 0.3221, 0.9212]]}, "definitions": "The barrier for holes is the channel's valence edge less the insulator's, and that for electrons is the insulator's conduction edge less the channel's. By our own rule, the glass's valence edge passes over one filled level for every 20 anions, which in oxides usually puts it 0.2 to 0.7 eV under the highest, and with nitrogen can put it further. Its conduction edge passes over up to as many empty levels that are spread over fewer than ten atoms.", "run_times": ["r²SCAN and HSE06 on the channel's crystal (8 atoms): 8 s on 16 vCPUs (Intel Xeon).", "melt, quench and vibrations of the glass with PET-MAD, 6 runs (105 atoms): 1,960 to 2,184 s each on 4 vCPUs (AMD EPYC).", "r²SCAN relaxation of the glass in the DFT code, 6 runs (105 atoms): 187 to 581 s each on 16 vCPUs (AMD EPYC, Intel Xeon).", "levels of the glass in the DFT code, once with HSE06 and twice with dielectric-dependent PBE0, 6 runs (105 atoms): 316 to 490 s each on 16 vCPUs (AMD EPYC).", "melt and quench of the insulator on the channel with PET-MAD, 10 runs (279 atoms): 527 to 1,954 s each on 16 vCPUs (AMD EPYC, Intel Xeon).", "r²SCAN relaxation of the stack in the DFT code, 10 runs (375 atoms): 231 to 490 s each on 16 vCPUs (Intel Xeon)."]}